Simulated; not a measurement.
{"formula": "LiGaSe2", "space_group": "Pna2_1", "property": "relaxed structure and ground state", "method": {"name": "vdW-DF3-opt2", "program": "VASP 6.6.1", "in_general": "The crystal is relaxed with density functional theory in VASP, a plane-wave PAW code, using vdW-DF3-opt2, a nonlocal van der Waals functional, with spin. DFT starts from a learned potential's guess (PET-MAD or PET-OMat) where that lies near the starting structure, and from the starting structure too where the guess goes far. A few collinear magnetic orders are tried wherever a moment survives, and the relaxation keeps the starting symmetry unless such an order lowers it. All this is at 0 K, for perfectly ordered crystals, without zero-point energy, spin–orbit coupling or a Hubbard U. VASP gives the energies, forces and stresses, and our own optimiser moves the atoms and the cell, with the stress corrected for the finite cutoff."}, "values": {"volume_Å3_per_atom": 23.42, "density_g_per_cm3": 4.16, "formation_energy_eV_per_atom": -0.894, "band_gap_eV": 2.0, "least_direct_gap_eV": 2.0, "magnetic_order": "none"}, "structure": {"cell": {"a": 6.892, "b": 8.236, "c": 6.601}, "sites": [["Li", "4a", 0.088, 0.1218, 0], ["Ga", "4a", 0.0745, 0.626, 0.0027], ["Se", "4a", 0.0691, 0.6216, 0.3725], ["Se", "4a", 0.0908, 0.1312, 0.3829]], "relaxed_in": "vdW-DF3-opt2", "starting_structure": "a measured one from the Crystallography Open Database", "before_relaxation": {"space_group": "Pna2_1", "cell": {"a": 6.832, "b": 8.237, "c": 6.535}, "sites": [["Li", "4a", 0.09, 0.122, 0], ["Ga", "4a", 0.073, 0.6259, 0.0049], ["Se", "4a", 0.0661, 0.6186, 0.3727], ["Se", "4a", 0.0936, 0.1348, 0.3884]]}}, "measured": ["Measured at an unlisted temperature: a = 6.832 Å, b = 8.237 Å and c = 6.535 Å (Isaenko et al., Crystal Research and Technology 38, 379, 2003; COD 1531591). The relaxed volume is 1.9% larger. In the measured cell, the relaxed fractional coordinates put every atom within 0.05 Å of its measured place."], "notes_on_the_results": {"notes": ["Relaxed LiGaSe₂: space group Pna2_1, 16 atoms in the primitive cell, 23.42 Å³ per atom, 4.16 g/cm³", "Neighbours: Li has 4 Se at 2.51 to 2.54 Å [LiSe₄ tetrahedron]. Ga has 4 Se (1 at 2.42, 1 at 2.43 and 2 at 2.44 Å) [GaSe₄ tetrahedron, angles 107 to 113°]. Se1 has 2 Ga at 2.42 and 2.44 Å and 2 Li at 2.51 and 2.52 Å. Se2 has 2 Ga at 2.43 and 2.44 Å and 2 Li at 2.53 and 2.54 Å. The shortest Li–Ga distance is 3.93 Å.", "Formation energy: −0.894 eV per atom, from bcc Li (space group Im-3m), α-Ga (space group Cmce) and trigonal Se (space group P3_121).", "Magnetism: no moments survive from a start with parallel spins.", "Band gap (vdW-DF3-opt2): 2.00 eV, direct, at Γ."]}, "run_times": {"this_calculation": ["VASP, vdW-DF3-opt2 single point, 2 runs (16 atoms): 42 s (3×3×3 k-mesh, spin-polarised, light settings) and 52 s (72 k-points) on 32 vCPUs (AMD EPYC).", "The learned potential PET-OMat, finite-difference Hessian to precondition DFT's relaxation (16 atoms): 10 s on 4 vCPUs (AMD EPYC).", "VASP, vdW-DF3-opt2 relaxation (16 atoms, 3×3×3 k-mesh, 3 steps): 72 s on 32 vCPUs (AMD EPYC).", "VASP, vdW-DF3-opt2 single point with band energies (16 atoms, 36 k-points, bands at 70 k-points): 85 s on 32 vCPUs (AMD EPYC).", "Together these used 2.2 vCPU-hours."]}}